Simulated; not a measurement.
{"formula": "CaLaCu2", "space_group": "Fm-3m", "property": "orbital make-up of the electronic states", "method": {"name": "r²SCAN, with Löwdin's projections of the states", "program": "our DFT code", "known_error": "In our tests on 61 crystals, our DFT code and VASP agreed within 0.05 eV on a centre and 1 point on a share nine times in ten, but another choice of orbitals often changes a share by 10 to 60% of itself, and typically moves a centre by 0.1 eV, or by 0.3 for an early metal's d and 0.7 for a metal's p."}, "notes": ["Our DFT code projects the states on free atoms' orbitals, made orthogonal by Löwdin's method, and our own script averages over energy, so counts and shares are approximate.", "A shell's centre is the mean energy of the middle 80% of its filled states, over all its element's atoms, and its marks are the means around their 10% and 90% points. Its count includes its share of the bonds, so a formally empty shell has one too.", "Energies are from the Fermi level, and states are counted down to −12 eV, or −17 for La 5d. A shell may have gaps between its marks, so its centre is a mean and needn't be a level. Weight in a distant band can pull a mark far out, and the centre too.", "Densities of states are of both spins, and are converged to about 5%, except beside narrow peaks and in dips. Those at the Fermi level are averaged over about 0.1 eV, so beside a steep edge they take in its tail.", "The rest of the states lies in shells that aren't named, such as most elements' outer s, or in no orbital, as between the atoms. Most metals' empty p shells aren't projected on, so their neighbours' counts and shares take in part of that weight.", "The empty d shell of Ca is projected on for the shares, and not for the counts.", "The d shells of Ca and La are wide enough to take in part of the neighbours' states, so their weight in the filled states and at the Fermi level can be too high.", "The f shell of La is empty in the free atom, so its count is mixed in from other states, and its weight in the filled states and at the Fermi level depends much on the projection."], "caution": "The crystal's structure or ground state is in some doubt; see the notes after the results.", "structure": {"cell": {"a": 7.168}, "sites": [["Ca", "4a", 0, 0, 0], ["La", "4b", 0.5, 0.5, 0.5], ["Cu", "8c", 0.25, 0.25, 0.25]], "relaxed_in": "r²SCAN", "starting_structure": "a calculated one from the Alexandria database"}, "values": {"filled_shells": {"La 5d": {"electrons_per_atom": 2.9, "centre_eV": -1.78, "lower_mark_eV": -3.7, "upper_mark_eV": -0.3}, "La 4f": {"electrons_per_atom": 0.1, "centre_eV": -1.71, "lower_mark_eV": -3.2, "upper_mark_eV": -0.1}, "Cu 3d": {"electrons_per_atom": 9.8, "centre_eV": -2.98, "lower_mark_eV": -3.3, "upper_mark_eV": -2.6}}, "states_at_the_fermi_level_per_eV_per_atom": 0.71, "mean_states_per_eV_per_atom_in_ranges_from_the_fermi_level": {"−1.5 to 0 eV": 0.48, "−0.3 to 0 eV": 0.54, "0 to 0.3 eV": 0.84, "0 to 1.5 eV": 0.8}, "shares_at_the_fermi_level_percent": {"La 5d": 41, "Ca 3d": 16, "Cu 3d": 6, "La 4f": 5, "the rest": 32}, "states_at_the_fermi_level_per_eV_per_atom_of_its_element": {"Ca 3d": 0.46, "La 5d": 1.15, "La 4f": 0.14, "Cu 3d": 0.083}}, "ground_state": {"method": "r²SCAN", "program": "our DFT code", "energy_above_hull_meV_per_atom": 50, "magnetic_order": "none"}, "notes_on_the_results": {"notes": ["Within 1.5 eV of the Fermi level the density of states, per eV and atom and averaged over about 0.1 eV, is highest (1.23) at +1.25 eV. Within 1.5 eV of the Fermi level it is lowest (0.12) at the lower end of that range.", "The remaining notes are on the crystal's structure and ground state.", "Another structure of this formula, one built by analogy with a form of LaEuCu₂, in space group P2_1/m, lies 46 meV per atom below the crystal."]}, "run_times": {"this_property": ["Our DFT code, r²SCAN single point with density of states, 2 runs (4 atoms, 9×9×9 k-mesh, 16×16×16 k-mesh for the density of states): 22 s each on 4 vCPUs (Intel Xeon).", "Of these, the runs added for the analysis of the shells (methods run: r²SCAN) used 88 vCPU-seconds.", "Of these, the runs added for the analysis of the Fermi level (methods run: r²SCAN) used 88 vCPU-seconds.", "A calculation may also rest on runs that weren't added for it."]}}